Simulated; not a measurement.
{"formula": "ZrSnSb", "space_group": "P4/nmm", "property": "relaxed structure and formation energy", "method": {"name": "r²SCAN", "program": "dft", "known_error": "On compounds other than oxides and halides in our tests, it missed measured formation enthalpies by 0.06 eV per atom and volumes by 1.6% on average. Its competing phases and elements may have used any of our builds. Put on one zero, their energies agreed within 0.13 meV per atom in nine of ten, but about one magnetic run in fifty ended in another state."}, "notes": ["A learned potential took the relaxation's first steps, and DFT finished it. No distortion of lower symmetry was looked for, except any that an order of spins or orbitals brings, so the crystal may be unstable against one.", "The values with spin–orbit coupling rest on a further run, with no atom moved. All the others leave it out.", "The hull is built from a list of measured and predicted phases of these elements, in the same method. Most of those were relaxed by a learned potential and then loosely by DFT, which in a few left the potential's cell as it was.", "In our tests the cohesive energies of 22 transition metals missed by 0.4 eV per atom on average, and a compound carries its elements' errors in proportion.", "The states at the Fermi level are averaged over about 0.1 eV.", "The formation energy is relative to ω-Zr (lower in r²SCAN than its usual form), grey Sn and rhombohedral Sb.", "r²SCAN puts grey tin, the reference for Sn, about 0.1 eV per atom too far below white tin, the metal (against the real difference in Mehl et al., arXiv:2010.07168). So a metal's formation energy can be about 0.1 eV too high for each Sn atom, as our fit to measured intermetallics also finds, with a wide scatter. That changes its energy above the hull only where elemental Sn is a competing phase."], "structure": {"origin_choice": 2, "cell": {"a": 4.032, "c": 8.854}, "sites": [["Zr", "2c", 0.25, 0.25, 0.2669], ["Sn", "2a", 0.75, 0.25, 0], ["Sb", "2c", 0.25, 0.25, 0.6165]], "relaxed_in": "r²SCAN", "before_relaxation": {"source": "a calculated one from the Alexandria database", "space_group": "P4/nmm", "origin_choice": 2, "cell": {"a": 4.05, "c": 8.858}, "sites": [["Zr", "2c", 0.25, 0.25, 0.2663], ["Sn", "2a", 0.75, 0.25, 0], ["Sb", "2c", 0.25, 0.25, 0.6156]]}}, "values": {"formation_energy_eV_per_atom": -0.546, "energy_above_hull_meV_per_atom": 2, "cohesive_energy_eV_per_atom": 4.38, "band_gap_eV": 0.0, "states_at_fermi_level_per_eV_per_atom": 0.37, "unenhanced_sommerfeld_coefficient_mJ_per_K2_per_mol_of_atoms": 0.88, "density_g_per_cm3": 7.65, "volume_Å3_per_atom": 23.99, "magnetic_order": "none", "formation_energy_with_spin_orbit_eV_per_atom": -0.548, "band_gap_with_spin_orbit_eV": 0.0, "states_at_fermi_level_with_spin_orbit_per_eV_per_atom": 0.4, "dimensions_of_bonding": 3, "is_polar": false, "nearest_neighbours_Å": {"Sn–Sn": 2.85, "Zr–Sb": 3.03}, "neighbours": {"Zr": "5 Sb (4 at 3.03 and 1 at 3.09 Å) and 4 Sn at 3.11 Å", "Sn": "4 Sn at 2.85 Å and 4 Zr at 3.11 Å", "Sb": "5 Zr (4 at 3.03 and 1 at 3.09 Å) and 4 Sb at 3.52 Å"}, "shortest_distances_of_other_pairs_Å": {"Sn–Sb": 3.95}, "lowest_mixture_of_other_formulas": [{"formula": "Zr2SnSb3", "space_group": "Pmc2_1", "share_of_atoms": 0.667, "formation_energy_eV_per_atom": -0.606, "structure_is_from": "our own calculations"}, {"formula": "ZrSn2", "space_group": "Fddd", "share_of_atoms": 0.333, "formation_energy_eV_per_atom": -0.434, "structure_is_from": "the Materials Project"}], "energy_above_that_mixture_meV_per_atom": 2}, "notes_on_the_results": {"notes": ["Learned potentials relaxed some other structures of this formula and put them higher, and DFT didn't calculate them. The nearest is in space group Fddd, and is estimated to lie about 145 meV per atom higher.", "The relaxed crystal is itself among the listed phases, one built by analogy with a form of ZrGeSb.", "No lower state came from starting with parallel spins."]}, "run_times": {"relaxation_and_ground_state": ["The learned potential PET-MAD, first guess at the structure, which DFT may not use (6 atoms): 14 s on 4 vCPUs (AMD EPYC).", "r²SCAN single point, 5 runs (6 atoms): from 6 s (216 k-points, light settings) to 11 s (576 k-points) on 4 vCPUs (AMD EPYC), summing to 46 s.", "r²SCAN relaxation (6 atoms, 294 k-points, 6 steps): 16 s on 4 vCPUs (AMD EPYC).", "r²SCAN single point with band energies (6 atoms, 294 k-points, bands at 160 k-points): 11 s on 4 vCPUs (AMD EPYC).", "r²SCAN single point with density of states (6 atoms, 128 k-points, 1,024-point k-mesh for the density of states): 16 s on 4 vCPUs (AMD EPYC).", "r²SCAN+SOC single point with density of states (6 atoms, 128 k-points, 1,024-point k-mesh for the density of states): 14 s on 16 vCPUs (AMD EPYC).", "Together these used 11 vCPU-minutes."]}}